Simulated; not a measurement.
{"material": "amorphous Si₈₇Ca₁₃ oxynitride with 14% N", "family": "silicate glasses and oxynitrides", "design": {"base": "Si", "second": "Ca", "second_percent": 13, "third": null, "third_percent": 0, "fourth": null, "fourth_percent": 0, "nitrogen": 14}, "nominal_atomic_percent": {"Ca": 4.73, "N": 8.9, "O": 54.7, "Si": 31.66}, "method": "One cell of this glass, which learned potentials quenched from the melt and DFT then relaxed. One cell's values scatter about the glass's. Springs kept the hot anions from pairing. So fast a quench leaves more disorder than a real glass has, and the composition may really crystallise or unmix. VASP then calculated the cells in r²SCAN+rVV10 at one k-point, without spin. A cell counts as relaxed if no force is over 0.15 eV/Å. A learned potential proposes how the ions follow a strain or a field, and directions in which it slides are pinned. That can leave one cell's modulus a fifth too high. The moduli are Voigt's averages, an upper bound. Neighbours are counted within 1.32 times the cation's usual distance to its three nearest anions, and their means are over the cations. The mean bond length averages each kind of bond's median. The formation energy is from the elements' crystals and molecules, whose runs had their own cutoff and k-meshes, with no correction. The electrons' responses are plain r²SCAN's. The spectrum is of independent electrons on a finer mesh, with the empty bands raised by HSE06's shift. Tauc's line is fitted where α is 30,000 to 200,000 per cm, and no gap is given where it ends well below the cells' lowest transitions. The index is at 633 nm, from ε∞ in a finite field, with that spectrum's dispersion.", "check_against_measurements": {"summary": "Against measurements on dense films and bulk glasses of oxides and oxynitrides, this method's mean error, and its root-mean-square error in a change, were: density 1% low and 5% (45 cases); Young's modulus 18% low and 21% (29 cases); index 1% high and 3% (34 cases); dielectric constant κ 3% low and 37% (76 cases); Tauc gap 13% low and 23% (31 cases, and 1 with no value). Over amorphous materials of all sorts, they were 1% high and 2% for 50 bond lengths, and 1% high and 13% for 53 coordination numbers. No formation energy or thermal conductivity was compared.", "properties": {"density": {"bar": "met", "least_change_taken_as_resolved": "12%"}, "Young's modulus": {"bar": "missed, with an error in a change of 21% (23% among films), against a bar of 11% and 64% for predicting no change", "least_change_taken_as_resolved": "26%"}, "refractive index": {"bar": "missed, with an error in a change of 4.1% among films, against a bar of 3.5% and 19% for predicting no change", "least_change_taken_as_resolved": "7%"}, "dielectric constant κ": {"bar": "missed, with an error in a change of 37% (45% among films), against a bar of 15% and 90% for predicting no change", "least_change_taken_as_resolved": "45%"}, "Tauc gap": {"bar": "missed, with an error in a change of 23%, against a bar of 9% and 39% for predicting no change", "least_change_taken_as_resolved": "26%"}, "mean bond length": {"bar": "missed, with an error in a change of 2.7% among films, against a bar of 2% and 22% for predicting no change", "least_change_taken_as_resolved": "4%"}, "mean coordination number": {"bar": "missed, with an error in a change of 13% (15% among films), against a bar of 10% and 69% for predicting no change", "least_change_taken_as_resolved": "17%"}}}, "atoms_in_the_cell": {"Ca": 5, "N": 8, "O": 53, "Si": 30}, "density_g_per_cm3": 2.442, "mean_coordination": 4.286, "mean_bond_length_angstrom": 1.812, "formation_energy_ev_per_atom": -2.714, "static_dielectric_constant": 5.715, "refractive_index": 1.572, "tauc_gap_ev": 5.638, "electronic_dielectric_constant": 2.434, "hse06_gap_between_levels_at_gamma_ev": 4.913, "failures": ["It gave no elastic constants. They came out unstable, which this method's noise can cause."], "structure_from_the_learned_potential": {"cubic_cell_side_angstrom": 11.109, "positions_angstrom": {"Ca": [[6.69, 6.019, 7.647], [0.809, 2.691, 6.142], [9.67, 8.307, 4.169], [10.202, 2.556, 1.002], [3.399, 5.22, 6.557]], "N": [[0.688, 10.983, 6.883], [3.567, 3.661, 0.186], [8.674, 1.923, 2.96], [9.371, 9.333, 10.504], [10.43, 6.2, 4.703], [2.405, 6.747, 8.41], [7.288, 2.194, 0.45], [9.132, 0.222, 0.841]], "O": [[0.954, 6.952, 2.424], [8.15, 5.239, 3.689], [2.726, 9.99, 0.056], [3.073, 2.982, 6.559], [5.102, 7.668, 8.302], [5.07, 8.926, 4.764], [6.363, 4.553, 1.917], [4.439, 1.191, 1.086], [5.255, 6.502, 5.907], [2.66, 9.132, 7.302], [1.044, 4.824, 6.423], [8.491, 4.489, 0.27], [3.273, 5.783, 2.353], [4.262, 2.687, 8.913], [6.639, 0.201, 2.231], [4.407, 5.354, 9.11], [7.427, 8.045, 5.542], [10.332, 6.383, 0.511], [1.304, 4.844, 0.893], [3.942, 7.698, 10.599], [2.711, 3.087, 2.352], [0.966, 0.172, 9.664], [9.402, 1.792, 10.009], [10.45, 4.671, 2.482], [4.191, 10.721, 3.058], [9.428, 8.777, 2.14], [2.136, 6.32, 4.706], [7.373, 2.599, 8.477], [6.162, 6.901, 3.447], [3.015, 8.366, 3.277], [5.145, 9.684, 0.861], [0.022, 9.888, 4.439], [6.072, 4.178, 10.408], [7.48, 0.265, 9.725], [0.512, 8.895, 8.688], [8.578, 8.188, 7.922], [3.22, 0.578, 7.474], [0.358, 10.164, 0.956], [9.76, 10.899, 8.584], [9.858, 3.527, 4.794], [5.49, 1.679, 6.838], [4.652, 9.977, 9.395], [1.818, 1.317, 0.66], [9.091, 9.997, 6.044], [2.843, 10.433, 5.112], [7.82, 2.123, 5.749], [10.181, 1.18, 5.265], [0.654, 7.521, 6.52], [8.442, 6.702, 9.932], [7.795, 6.656, 1.44], [6.561, 9.737, 7.349], [6.367, 4.172, 6.726], [6.875, 8.708, 9.773]], "Si": [[2.383, 6.896, 3.21], [4.116, 9.312, 10.793], [4.532, 3.925, 9.914], [6.792, 2.662, 6.907], [0.198, 5.78, 1.624], [7.074, 5.842, 2.657], [7.763, 1.87, 9.852], [3.755, 9.577, 4.091], [6.984, 3.831, 0.591], [5.136, 10.999, 1.8], [2.383, 10.572, 6.652], [3.172, 2.167, 1.047], [3.846, 6.924, 9.143], [8.971, 2.121, 4.583], [1.558, 8.007, 7.785], [5.797, 9.128, 8.653], [9.061, 11.065, 10.121], [1.44, 10.924, 0.059], [0.19, 10.477, 8.472], [7.934, 9.103, 6.721], [9.717, 4.932, 3.984], [7.914, 1.078, 1.726], [5.913, 7.551, 4.936], [2.793, 4.501, 1.48], [0.682, 6.158, 5.626], [9.851, 9.761, 1.021], [8.767, 6.103, 0.282], [10.576, 10.737, 5.616], [4.009, 2.0, 7.407], [8.435, 8.312, 9.58]]}}, "structure_relaxed_by_dft": {"cubic_cell_side_angstrom": 11.085, "positions_angstrom": {"Ca": [[6.693, 5.998, 7.598], [0.756, 2.726, 6.244], [9.645, 8.326, 4.166], [10.152, 2.563, 0.967], [3.399, 5.189, 6.523]], "N": [[0.688, 10.944, 6.873], [3.574, 3.663, 0.179], [8.669, 1.942, 2.948], [9.352, 9.29, 10.476], [10.372, 6.221, 4.716], [2.407, 6.716, 8.377], [7.284, 2.178, 0.452], [9.11, 0.203, 0.837]], "O": [[0.962, 6.956, 2.399], [8.109, 5.258, 3.663], [2.728, 9.948, 0.055], [3.026, 2.954, 6.591], [5.104, 7.647, 8.261], [5.057, 8.942, 4.772], [6.323, 4.542, 1.915], [4.467, 1.183, 1.042], [5.24, 6.493, 5.884], [2.671, 9.102, 7.283], [1.032, 4.838, 6.413], [8.484, 4.461, 0.302], [3.287, 5.79, 2.339], [4.277, 2.652, 8.915], [6.641, 0.193, 2.25], [4.422, 5.331, 9.059], [7.406, 8.037, 5.513], [10.306, 6.361, 0.506], [1.3, 4.806, 0.921], [3.959, 7.659, 10.566], [2.763, 3.076, 2.361], [0.954, 0.177, 9.658], [9.372, 1.785, 9.973], [10.417, 4.677, 2.497], [4.177, 10.724, 3.039], [9.416, 8.711, 2.127], [2.118, 6.307, 4.682], [7.345, 2.577, 8.445], [6.113, 6.916, 3.418], [3.018, 8.365, 3.279], [5.15, 9.643, 0.868], [0.023, 9.907, 4.396], [6.082, 4.165, 10.377], [7.445, 0.243, 9.703], [0.527, 8.873, 8.69], [8.567, 8.16, 7.884], [3.211, 0.549, 7.515], [0.359, 10.135, 0.962], [9.726, 10.855, 8.565], [9.798, 3.551, 4.809], [5.455, 1.642, 6.814], [4.654, 9.953, 9.379], [1.839, 1.309, 0.671], [9.08, 9.984, 6.02], [2.838, 10.448, 5.107], [7.78, 2.118, 5.729], [10.152, 1.203, 5.28], [0.649, 7.542, 6.495], [8.429, 6.649, 9.884], [7.734, 6.649, 1.396], [6.56, 9.73, 7.331], [6.284, 4.146, 6.717], [6.874, 8.664, 9.738]], "Si": [[2.386, 6.896, 3.195], [4.12, 9.273, 10.773], [4.543, 3.918, 9.883], [6.745, 2.64, 6.883], [0.2, 5.771, 1.625], [7.024, 5.852, 2.633], [7.726, 1.851, 9.827], [3.743, 9.589, 4.083], [6.966, 3.811, 0.603], [5.142, 10.973, 1.79], [2.384, 10.547, 6.65], [3.198, 2.161, 1.037], [3.85, 6.898, 9.103], [8.946, 2.133, 4.577], [1.561, 7.984, 7.769], [5.793, 9.105, 8.628], [9.031, 11.015, 10.103], [1.448, 10.893, 0.074], [0.188, 10.448, 8.464], [7.922, 9.087, 6.695], [9.672, 4.95, 3.985], [7.91, 1.07, 1.73], [5.885, 7.555, 4.915], [2.809, 4.492, 1.483], [0.668, 6.172, 5.611], [9.833, 9.716, 1.018], [8.741, 6.079, 0.275], [10.563, 10.733, 5.599], [3.987, 1.974, 7.419], [8.431, 8.263, 9.545]]}}, "run_times": ["melt and quench on the learned potential PET-MAD-S 1.6 (with VASP's single points, to correct its pressure), 6 runs (96 to 104 atoms): 3,801 to 4,262 s each on 4 vCPUs (Intel Xeon).", "r²SCAN+rVV10 relaxation in VASP, 6 runs (96 to 104 atoms): 430 to 1,670 s each on 16 vCPUs (AMD EPYC, Intel Xeon).", "r²SCAN response to a field in VASP, 4 runs (96 to 104 atoms): 866 to 1,873 s each on 16 vCPUs (AMD EPYC, Intel Xeon).", "r²SCAN+rVV10 force constants in VASP, 4 runs (96 to 104 atoms): 708 to 767 s each on 16 vCPUs (AMD EPYC).", "r²SCAN+rVV10 elastic constants in VASP, with no result: 693 s on 16 vCPUs (Intel Xeon).", "HSE06 levels in VASP, 4 runs (96 to 104 atoms): 164 to 200 s each on 16 vCPUs (AMD EPYC, Intel Xeon).", "r²SCAN optical spectrum in VASP, 4 runs (96 to 104 atoms): 373 to 726 s each on 16 vCPUs (AMD EPYC, Intel Xeon).", "r²SCAN response to a field in VASP (again, by damped steps, as the Born charges had missed their sum rule), 2 runs (96 to 102 atoms): 1,322 to 2,069 s each on 16 vCPUs (AMD EPYC, Intel Xeon).", "r²SCAN+rVV10 elastic constants in VASP, 5 runs (96 to 104 atoms): 736 to 1,494 s each on 16 vCPUs (AMD EPYC, Intel Xeon)."]}